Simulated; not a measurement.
{"formula": "C6H8CuIN2", "space_group": "P2_1/c", "property": "spin–orbit splittings at the band edges", "method": {"name": "r²SCAN with spin–orbit coupling", "program": "dft", "known_error": "In our tests on 11 semiconductors with no atom heavier than tellurium, r²SCAN's split-off energies were typically 5% under the measured ones (in Carrier and Wei, arXiv:cond-mat/0403409), while its gaps are usually too narrow, and its spin splittings have had only one test against measurement (Sakano et al., arXiv:1205.3005)."}, "notes": ["The bands, and so the gap, were made self-consistent with spin–orbit coupling, with no atom moved.", "The crystal has an inversion, which with time reversal keeps every level twofold, so no band's spins are split.", "Coordinates of k are in the reciprocal axes of the conventional cell.", "The remaining notes are on the crystal's structure and ground state.", "Another structure of this formula may hold other molecules, as an isomer does, and then isn't a form of the same compound.", "r²SCAN binds monovalent Cu in halides too weakly against divalent Cu and the metal, by 0.3 to 0.5 eV for each Cu atom in our tests against measurement. So it makes the real CuCl, CuBr and CuI unstable, and halides with less Cu too stable.", "r²SCAN+rVV10 puts Cu's and Ag's filled d levels too high, so such a compound's gap is typically 0.6 to 1.1 eV too narrow, and can close."], "values": {"r²SCAN_gap_without_the_coupling_eV": 0.9, "r²SCAN_gap_with_the_coupling_eV": 0.85, "valence_top_at": "Γ", "conduction_bottom_at": "zone-boundary point k = (0.5, 0, 0)", "valence_spin_splitting_meV": 0, "valence_spin_splitting_coefficient_α_eV_Å": 0, "conduction_spin_splitting_meV": 0, "conduction_spin_splitting_coefficient_α_eV_Å": 0}, "structure": {"cell": {"a": 4.001, "b": 26.951, "c": 7.487, "beta": 95.84}, "sites": [["N", "4e", 0.215, 0.0878, 0.3027], ["N", "4e", 0.2532, 0.1811, 0.1473], ["H", "4e", 0.084, 0.1688, 0.7923], ["H", "4e", 0.0915, 0.5681, 0.4259], ["H", "4e", 0.219, 0.622, 0.6788], ["H", "4e", 0.2323, 0.699, -0.0205], ["H", "4e", 0.2859, 0.6841, 0.6097], ["H", "4e", 0.4316, 0.2399, 0.4557], ["H", "4e", 0.2449, 0.7317, 0.1858], ["H", "4e", 0.5251, 0.1158, 0.5167], ["Cu", "4e", 0.2251, 0.0188, 0.405], ["C", "4e", 0.0552, 0.0979, 0.1411], ["C", "4e", 0.0765, 0.1445, 0.0623], ["C", "4e", 0.0974, 0.6551, 0.6195], ["C", "4e", 0.3936, 0.1245, 0.3865], ["C", "4e", 0.4113, 0.1714, 0.3099], ["C", "4e", 0.3968, 0.7126, 0.0941], ["I", "4e", 0.305, 0.0284, 0.7517]], "relaxed_in": "r²SCAN+rVV10", "starting_structure": "a measured one from the Crystallography Open Database"}, "ground_state": {"method": "r²SCAN+rVV10", "program": "dft", "energy_above_hull_meV_per_atom": 181, "magnetic_order": "none"}, "notes_on_the_results": {"notes": ["Without the coupling, neither edge is a threefold level that lies clear of the other bands, so no split-off energy is given.", "The remaining notes are on the crystal's structure and ground state.", "Its volume ends 7% smaller than in the measured structure from which it began. The calculation leaves out thermal and zero-point expansion.", "Another structure of this formula, a measured one (COD 7040838) in space group P2_1/c too but with its atoms arranged differently, lies 8 meV per atom below the crystal."]}, "run_times": {"this_property": ["r²SCAN single point, 2 runs (72 atoms): 11 s (15 k-points) and 20 s (48 k-points) on 16 vCPUs.", "r²SCAN single point with band energies, 2 runs (72 atoms, 32 k-points): 18 s (bands at 20 k-points) and 46 s (bands at 78 k-points) on 16 vCPUs (AMD EPYC).", "r²SCAN+SOC single point with band energies (72 atoms, 21 k-points, with a search for the band edges over many further k-points): 42 s on 16 vCPUs (AMD EPYC).", "Together these used 37 vCPU-minutes."]}}